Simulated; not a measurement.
{"formula": "Sr3Ir", "space_group": "Cmcm", "property": "Bader charges", "method": {"name": "r²SCAN+rVV10, with Bader's analysis of the density", "program": "our DFT code", "known_error": "In our tests on over 100 crystals, our DFT code's and VASP's mean charges of an element differed by 0.01 e in the median, and by about 0.3 e at most, in perchlorates, where our DFT code's match a calculation with all the electrons."}, "notes": ["A Bader charge is not an oxidation state: in a salt it's usually smaller, and in an alloy it also counts how the atoms share the space.", "Our own script averages the atoms' charges, and gives any maximum of the density on a bond between two like atoms of a non-metal or metalloid to those atoms.", "Electrons between the atoms, as in an electride, count as an atom's unless the density has a maximum there.", "The values leave out spin–orbit coupling."], "values": {"mean_charges_e": {"Sr": 0.91, "Ir": -2.72}, "mean_basin_volumes_Å3": {"Sr": 30.4, "Ir": 51.8}}, "structure": {"cell": {"a": 4.272, "b": 13.705, "c": 9.775}, "sites": [["Sr", "4c", 0, 0.0877, 0.25], ["Sr", "8f", 0, 0.3456, 0.071], ["Ir", "4c", 0, 0.7409, 0.25]], "relaxed_in": "r²SCAN+rVV10", "starting_structure": "a calculated one from the Open Quantum Materials Database"}, "ground_state": {"method": "r²SCAN+rVV10", "program": "our DFT code", "energy_above_hull_meV_per_atom": 39, "magnetic_order": "none"}, "run_times": {"this_property": ["Our DFT code, r²SCAN+rVV10 single point with Bader charges (8 atoms, 324 k-points): 13 s on 16 vCPUs (AMD EPYC)."]}}